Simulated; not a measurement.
{"what": "The passage of one Mo atom through monolayer 1H-WSe₂ with no defect, at 6% biaxial tension.", "series": ["Metals through monolayer 1H-WSe₂ with no defect, at 6% biaxial tension (the metal changes)", "Mo through monolayer 1H-WSe₂ with no defect, under biaxial tension (the strain changes)"], "method": "Plane-wave PAW DFT in our DFT code, with a smooth cutoff about 450 eV, Gaussian smearing of 0.01 eV, a dipole correction and a search for lower electronic states at each minimum and top. Structures, and every value that names no other method, are from r²SCAN+rVV10 on Γ alone, at its own lattice constant. The values of HSE06+rVV10, rev-vdW-DF2, RPBE are single points at those structures, and not their own minima or saddles. HSE06's rVV10 has our DFT code's own fitted damping. RPBE has no dispersion. Each value under energies includes the change that r²SCAN+rVV10 gave on a Γ-centred 3×3 k-mesh. The periodic cell is neutral, with one guest, and the sheet free-standing, with no substrate, metal film or field. Energies are static, with no zero-point or thermal terms, and with collinear spin and no spin–orbit coupling.", "search": "The learned potential PET-MAD-S 1.6 proposed the structures: it dropped the atom on up to ten spots of each face (or of one, where they're alike) and put it at 16 random places in the sheet, all within 2.6 Å of the cell's middle. The minima and tops given here were then relaxed in r²SCAN+rVV10, with every atom free and the cell fixed, the tops by a climbing elastic band. The atom was also dropped on any of the usual sites that those lacked in r²SCAN+rVV10 itself. The path is the lowest over all those hops, which may be joined through copies by symmetry. Hops that looked far lower than the highest weren't climbed. No path was tried on which the atom stays behind in place of one of the sheet's, so a lower route may exist.", "lab_check": "The barriers are unchecked, as we found no measured one for a metal's passage through a known opening. Against related measurements, mostly on supported sheets or bulk crystals, r²SCAN+rVV10 missed two of our marks. Taking a top under the free atom's energy plus 0.3 eV as passable, it gave 4 of 5 reported outcomes (3 of them inferred with DFT's help), but not the only one that was blocked, Au at bilayer silica. For K on graphene it gave a binding 46% (0.46 eV) stronger, and a height just over 7% lower, than those on graphite, against marks of 25% and 7%. It met our marks on 6 bond lengths in graphene's holes (1.2% off on average; 4 are EXAFS fits of N-doped carbon powders) and on adatoms' sites and magnetism (5 of 6 right, but not Co's site).", "known_errors": "The search can miss a lower path or minimum. A second one, with other random starts and twice the effort, moved 5 of 58 random cases' barriers by over 0.1 eV: one down by 0.4 eV (53%), and four up by 8 to 14%. Another learned potential led DFT to a barrier over 0.1 eV lower in 2 of 27 (by 4 to 5%), and to such a deeper minimum in 1 of 28 (by 7% of its binding). Cells about twice as large moved 10 barriers by 0.05 eV on average (1.5% of their mean, but 45% of the smallest), and their binding energies by up to 7%, though the cases that depend most on the k-mesh weren't among them. In 4 cases VASP, on the same structures, differed by up to 0.02 eV in the barrier (at most 8%) and up to 0.13 eV in the binding energy (29% of that one).", "definitions": "A minimum counts if the guest has pulled none of the sheet's atoms from its place, or else only where no other was found. A landing is the lowest such one that an atom dropped from that side relaxed into, which can lie within the sheet, or at which the proposed paths stopped at over 2.2 Å from the middle on that side, if the way from there has the same top. A barrier is the path's top over that landing, so it leaves out the energy to get away again afterwards. The binding energy is the free atom's and the empty sheet's, less that of the deepest minimum that counts, which needn't lie on the path. A height is over the sheet's middle plane, as that lies about the atom. The solid metal is bcc Mo.", "doubts": ["Some of these results are doubtful; see the notes after them."], "empty_sheet": {"cell": "W27Se54", "unstrained_lattice_constant_A": 3.299, "faces_are_alike": true, "widest_straight_channel_radius_to_the_nuclei_A": 2.02, "cell_moment_muB": {"r²SCAN+rVV10": 0.0, "HSE06+rVV10": 0.0, "rev-vdW-DF2": 0.0, "RPBE": 0.0}, "highest_filled_and_lowest_empty_level_from_the_upper_vacuum_eV": {"r²SCAN+rVV10": [-5.33, -4.56], "HSE06+rVV10": [-5.57, -4.47]}}, "free_atom_moment_muB": {"r²SCAN+rVV10": 6.0, "HSE06+rVV10": 6.0, "rev-vdW-DF2": 6.0, "RPBE": 6.0}, "outcome": "A trap lies on the path, out of which the atom has to climb about 3.3 eV in r²SCAN+rVV10, more than the barrier from above. A negative barrier means that those single points put the top's structure under the landing's, so that they show no barrier at that structure. In its deepest minimum the guest has opened a bond of the sheet, and pushed one W 1.6 Å from its site. That minimum still counts, as each atom keeps at least half of its bonds.", "energies": {"barrier_from_above_eV": {"r²SCAN+rVV10": 0.13, "HSE06+rVV10": 0.23, "rev-vdW-DF2": -0.05, "RPBE": -0.01}, "binding_energy_eV": {"r²SCAN+rVV10": 4.27, "HSE06+rVV10": 4.85, "rev-vdW-DF2": 4.78, "RPBE": 3.44}, "top_over_the_free_atom_eV": {"r²SCAN+rVV10": -1.03, "HSE06+rVV10": -1.17, "rev-vdW-DF2": -1.41, "RPBE": -0.53}, "top_over_the_deepest_minimum_eV": {"r²SCAN+rVV10": 3.23, "HSE06+rVV10": 3.68, "rev-vdW-DF2": 3.38, "RPBE": 2.9}, "deepest_minimum_over_the_solid_metal_eV": {"r²SCAN+rVV10": 1.73}, "top_over_the_solid_metal_eV": {"r²SCAN+rVV10": 4.96}}, "agreement": {"barrier_from_above": "The 4 functionals span 0.28 eV (215% of r²SCAN+rVV10's value), and differ in sign.", "binding_energy": "The 4 functionals span 1.41 eV (33% of r²SCAN+rVV10's value), and agree on the sign.", "top_over_the_free_atom": "The 4 functionals span 0.88 eV (85% of r²SCAN+rVV10's value), and agree on the sign."}, "landing_from_above": {"height_A": 2.95, "nearest_neighbours_A": {"Se": [2.58, 2.58, 2.58], "W": [2.92]}, "guest_hirshfeld_moment_muB": 3.84, "guest_bader_charge_e": 0.74, "largest_move_of_a_sheet_atom_A": 0.14, "cell_moment_muB": {"r²SCAN+rVV10": 4.0, "HSE06+rVV10": 4.0, "rev-vdW-DF2": 4.0, "RPBE": 4.0}, "about_the_moments": "On the finer k-mesh r²SCAN+rVV10 gives the cell 4.22 μB, so these moments, and the splitting of any levels, come partly from the coarser one.", "highest_filled_and_lowest_empty_level_from_the_upper_vacuum_eV": {"r²SCAN+rVV10": [-4.39, -4.25], "HSE06+rVV10": [-4.53, -4.19]}}, "deepest_minimum": {"height_A": -0.0, "nearest_neighbours_A": {"Se": [2.56, 2.56, 2.62, 2.62, 2.71, 2.71], "W": [2.62, 2.64, 2.83]}, "guest_hirshfeld_moment_muB": 0.0, "guest_bader_charge_e": 0.87, "sheet_bonds_opened": ["Se–W from 2.58 to 4.18 Å", "Se–W from 2.58 to 4.18 Å"], "sheet_bonds_made": ["Se–W from 4.34 to 2.73 Å", "Se–W from 4.34 to 2.73 Å"], "largest_move_of_a_sheet_atom_A": 1.61, "cell_moment_muB": {"r²SCAN+rVV10": 0.0, "HSE06+rVV10": 0.0, "rev-vdW-DF2": 0.0, "RPBE": 0.0}, "highest_filled_and_lowest_empty_level_from_the_upper_vacuum_eV": {"r²SCAN+rVV10": [-5.02, -4.59], "HSE06+rVV10": [-5.35, -4.51]}}, "top_of_the_path": {"height_A": 2.72, "nearest_neighbours_A": {"Se": [2.45, 2.57, 2.57], "W": [2.76]}, "guest_hirshfeld_moment_muB": 3.31, "guest_bader_charge_e": 0.71, "sheet_bonds_opened": ["Se–W from 2.58 to 3.12 Å"], "largest_move_of_a_sheet_atom_A": 0.49, "cell_moment_muB": {"r²SCAN+rVV10": 4.0, "HSE06+rVV10": 4.0, "rev-vdW-DF2": 4.0, "RPBE": 4.0}, "highest_filled_and_lowest_empty_level_from_the_upper_vacuum_eV": {"r²SCAN+rVV10": [-4.61, -4.31], "HSE06+rVV10": [-4.79, -4.24]}, "energy_of_bending_the_sheet_alone_eV": 0.97}, "path": {"about": "From above to below, in r²SCAN+rVV10, without the finer mesh. Energies count from the landing from above, and the images' include the smearing's entropy.", "steps": [{"minimum_eV": 0.0, "height_A": 2.95, "nearest_neighbours_A": {"Se": [2.58, 2.58, 2.58], "W": [2.92]}}, {"hop": "climbed", "top_eV": 0.23, "images_height_A": [2.95, 2.72, 1.79, 0.91, 0.26, -0.0, 0.0], "images_eV": [0.0, 0.23, 0.0, -1.34, -2.06, -2.89, -1.87], "images_cell_moment_muB": [4.0, 4.0, 2.0, 2.0, 0.0, 0.0, 2.0], "its_dips_relaxed": [{"minimum_eV": -3.04, "height_A": 0.0, "nearest_neighbours_A": {"Se": [2.56, 2.56, 2.62, 2.62, 2.71, 2.71], "W": [2.62, 2.64, 2.83]}}]}, {"minimum_eV": -1.87, "height_A": 0.0, "nearest_neighbours_A": {"W": [2.53, 2.55, 2.58], "Se": [2.58, 2.58, 2.59, 2.59, 2.63, 2.63]}}, {"hop": "a copy of another by symmetry", "top_eV": 0.23, "images_height_A": [-0.0, 0.0, -0.26, -0.91, -1.79, -2.72, -2.95], "images_eV": [-1.87, -2.89, -2.06, -1.34, 0.0, 0.23, 0.0], "images_cell_moment_muB": [2.0, 0.0, 0.0, 2.0, 2.0, 4.0, 4.0], "its_dips_relaxed": [{"minimum_eV": -3.04, "height_A": -0.0, "nearest_neighbours_A": {"Se": [2.56, 2.56, 2.62, 2.62, 2.71, 2.71], "W": [2.62, 2.64, 2.83]}}]}, {"minimum_eV": 0.0, "height_A": -2.95, "nearest_neighbours_A": {"Se": [2.58, 2.58, 2.58], "W": [2.92]}}]}, "structures": {"about": "Cartesian positions in Å, from r²SCAN+rVV10, of the guest and of 24 of the sheet's atoms about its way.", "cell": [[15.737, 9.086, 0.0], [-15.737, 9.086, 0.0], [0.0, 0.0, 17.0]], "empty": ["W 3.50 2.02 0.00", "Se -3.50 4.04 1.60", "Se -3.50 4.04 -1.60", "W 0.00 2.02 0.00", "Se 1.75 1.01 1.60", "Se 1.75 1.01 -1.60", "W -1.75 5.05 0.00", "Se 0.00 4.04 1.60", "Se 0.00 4.04 -1.60", "W 1.75 5.05 0.00", "Se 3.50 4.04 1.60", "Se 3.50 4.04 -1.60", "W 0.00 -4.04 0.00", "W -1.75 -1.01 0.00", "Se 0.00 -2.02 1.60", "Se 0.00 -2.02 -1.60", "W 1.75 -1.01 0.00", "Se 3.50 -2.02 1.60", "Se 3.50 -2.02 -1.60", "Se -3.50 -2.02 1.60", "Se -3.50 -2.02 -1.60", "W -3.50 2.02 0.00", "Se -1.75 1.01 1.60", "Se -1.75 1.01 -1.60"], "landing_from_above": ["Mo 0.00 2.02 3.05", "W 3.56 2.05 0.01", "Se -3.53 4.06 1.61", "Se -3.52 4.05 -1.60", "W 0.00 2.02 0.13", "Se 1.87 0.94 1.63", "Se 1.74 1.02 -1.51", "W -1.81 5.09 0.01", "Se 0.00 4.18 1.63", "Se 0.00 4.03 -1.51", "W 1.81 5.08 0.01", "Se 3.54 4.06 1.61", "Se 3.52 4.05 -1.60", "W 0.00 -4.05 0.00", "W -1.75 -1.08 0.01", "Se 0.00 -2.06 1.61", "Se 0.00 -2.04 -1.60", "W 1.75 -1.08 0.01", "Se 3.52 -2.05 1.60", "Se 3.50 -2.03 -1.60", "Se -3.52 -2.05 1.60", "Se -3.50 -2.03 -1.60", "W -3.56 2.05 0.01", "Se -1.87 0.94 1.63", "Se -1.74 1.01 -1.51"], "deepest_minimum": ["Mo -0.30 -0.18 0.00", "W 3.42 2.01 0.00", "Se -3.49 4.18 1.61", "Se -3.50 4.18 -1.61", "W -0.08 2.45 0.00", "Se 1.61 0.95 1.55", "Se 1.61 0.95 -1.55", "W -1.74 5.21 0.00", "Se -0.03 4.30 1.68", "Se -0.03 4.30 -1.68", "W 1.71 5.13 0.00", "Se 3.42 4.03 1.60", "Se 3.42 4.03 -1.60", "W 0.38 -4.19 0.00", "W -1.73 -2.62 0.00", "Se 0.25 -2.15 1.64", "Se 0.25 -2.15 -1.65", "W 2.09 -1.24 0.00", "Se 3.71 -2.13 1.68", "Se 3.71 -2.13 -1.68", "Se -3.66 -2.12 1.60", "Se -3.66 -2.12 -1.60", "W -3.54 2.19 0.00", "Se -1.73 1.24 1.58", "Se -1.73 1.24 -1.59"], "top_of_the_path": ["Mo 0.17 1.92 2.82", "W 3.57 2.04 0.06", "Se -3.54 4.06 1.59", "Se -3.52 4.05 -1.62", "W -0.11 2.08 0.08", "Se 2.12 0.80 1.85", "Se 1.70 1.04 -1.42", "W -1.80 5.09 -0.01", "Se -0.03 4.18 1.63", "Se 0.00 4.07 -1.54", "W 1.80 5.09 0.02", "Se 3.53 4.07 1.64", "Se 3.51 4.03 -1.58", "W 0.00 -4.05 0.01", "W -1.76 -1.08 0.02", "Se -0.01 -2.06 1.64", "Se 0.01 -2.02 -1.58", "W 1.76 -1.09 0.06", "Se 3.55 -2.09 1.61", "Se 3.49 -2.02 -1.59", "Se -3.53 -2.05 1.60", "Se -3.50 -2.03 -1.61", "W -3.56 2.04 -0.01", "Se -1.89 0.96 1.63", "Se -1.77 0.99 -1.54"]}, "notes_on_the_results": {"doubts": ["The finer k-mesh moved r²SCAN+rVV10's barrier from 0.24 to 0.13 eV, so it probably depends on the cell's size too. On that mesh the guest leaves a band partly filled, which at this coverage costs an energy that a lone atom wouldn't pay."]}, "run_times": ["relaxation with r²SCAN+rVV10 in our DFT code (3 atoms): 8 s on 8 vCPUs (AMD EPYC).", "starting structures, relaxed by the learned potential PET-MAD-S 1.6 (81 atoms): 40 s on 4 vCPUs (AMD EPYC).", "r²SCAN+rVV10 relaxations in our DFT code, with searches for lower electronic states, 10 runs (81 to 82 atoms): 154 to 1,383 s each on 16 vCPUs (AMD EPYC).", "a search for resting places and paths, by the learned potential PET-MAD-S 1.6 (82 atoms): 263 s on 8 vCPUs (AMD EPYC).", "r²SCAN+rVV10 climbing elastic band in our DFT code, with a search for lower electronic states at its top (82 atoms): 4,764 s on 16 vCPUs (AMD EPYC).", "single points in our DFT code, with searches for lower electronic states, by r²SCAN+rVV10, rev-vdW-DF2, RPBE, 5 runs (1 to 82 atoms): 29 to 3,181 s each on 16 vCPUs (AMD EPYC, Intel Xeon).", "HSE06+rVV10 single point in our DFT code, started from r²SCAN+rVV10's, with searches for lower electronic states, 5 runs (1 to 82 atoms): 16 to 98 s each on one H200.", "single points in our DFT code, with searches for lower electronic states, by r²SCAN+rVV10 (81 atoms): 162 s on 16 vCPUs (AMD EPYC).", "r²SCAN+rVV10 relaxation of the solid metal in our DFT code (1 atoms): 9 s on 8 vCPUs (AMD EPYC)."]}